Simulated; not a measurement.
{"material": "amorphous Ti₀.₇Si₀.₃O₂ on 4H-SiC", "family": "amorphous insulators on GaN and silicon carbide", "design": {"channel": "4H-SiC", "host": "Ti", "guest": "Si", "share": 0.3, "nitrogen": 0}, "what": "one cell of amorphous Ti₀.₇Si₀.₃O₂", "formula": "Ti25O72Si11", "method": "Quenched from the melt with the learned potential PET-MAD, which also gave the vibrations, and relaxed with its cell in r²SCAN (our DFT code). The gap with vibrations is from one snapshot, so its difference from the gap at rest is noisy. A gap is at Γ. It passes over one filled level for every 20 anions, and up to as many empty ones that are spread over fewer than ten atoms. The number of empty levels that are passed over is 1 in r²SCAN, 1 in HSE06, and in dielectric-dependent PBE0 1 at rest and 3 in the snapshot. So those four gaps may not all end on the same level. With 1 empty level passed over in each, and the same filled ones, the gaps would be 3.80, 5.03, 6.45 and 6.22 eV. Our DFT code is version 0.2.0, and VASP is version 6.6.1, in our patched build r10. PET-MAD gives forces in two ways, as the gradient of its energy and by a quicker direct prediction, which needn't agree with it. This cell was quenched with the gradient, and the glasses in the method's own check against measurements with the direct forces. The optical permittivity is from r²SCAN in VASP.", "check_against_measurements": {"summary": "Barriers for holes were compared with 18 photoemission values from three groups, mostly of simple oxides on GaN. A change of insulator within one group's values was 0.63 eV off, against 1.03 eV for predicting no change, but among the metal oxides alone it was hardly better than predicting no change. Barriers for electrons failed the same check (1.6 eV off, no better than no change), and oxynitrides, the interface's own dipole and the other properties are unchecked.", "properties": {"barrier for holes": {"bar": "missed, with an error in a change of 0.63 eV, where 0.5 was allowed and predicting no change gives 1.03", "least_change_taken_as_resolved": "0.65 eV"}}, "failed": {"barrier for electrons": "an error in a change of 1.63 eV, against a bar of 0.50 and 1.60 for predicting no change"}}, "known_limit": "Against 12 measured cases on GaN and SiC, ten of this method's conduction edges were within about 0.8 eV, as often high as low. MgO's was about 3 eV too low, and that of an oxide of Al and Ti 1.5 eV too high. So a change in the barrier for electrons between insulators was no better than predicting none.", "caveats": ["By our own rule, a cell is partly crystallised if its cations' strongest Bragg peak is over half a perfect crystal's. Glassy ones have 0.15 to 0.4 of it, and some lie between.", "The hybrid's gaps of these glasses can miss those of real films by about 2 eV either way. Silica's is 9.9 eV against a measured 8.9 (Afanas'ev and Stesmans, 2000), and MgO's barriers on GaN are 2.3 eV for holes and 0.1 for electrons, against a measured 1.2 and 2.8 (Supardan and colleagues, 2019)."], "quench_ps": 14.1, "partly_crystallised": false, "density_g_cm3": 2.489, "optical_permittivity_zz": 3.19, "gap_ev": {"r2scan": 3.799, "hse06": 5.033, "dielectric_dependent_pbe0": 6.446, "dielectric_dependent_pbe0_with_vibrations": 6.31}, "cations": {"Si": {"anions_around": 4.0, "median_bond_angstrom": 1.621}, "Ti": {"anions_around": 4.52, "median_bond_angstrom": 1.827}}, "largest_force_left_ev_angstrom": 0.018, "structure_from_learned_potential": {"lattice_angstrom": [[12.202, 0.0, 0.0], [0.0, 12.202, 0.0], [0.0, 0.0, 12.202]], "sites_fractional": [["O", 0.9801, 0.5032, 0.9634], ["O", 0.2207, 0.4091, 0.392], ["O", 0.2999, 0.6138, 0.4925], ["O", 0.7268, 0.7707, 0.5923], ["O", 0.4084, 0.9242, 0.2418], ["O", 0.559, 0.1695, 0.6839], ["Ti", 0.932, 0.2946, 0.0973], ["Ti", 0.9479, 0.9077, 0.9051], ["Ti", 0.3889, 0.6645, 0.7763], ["O", 0.3181, 0.307, 0.1651], ["Ti", 0.5086, 0.4784, 0.9395], ["O", 0.7934, 0.3297, 0.1288], ["O", 0.9791, 0.184, 0.1803], ["Ti", 0.5349, 0.3087, 0.6379], ["Ti", 0.6429, 0.0925, 0.7748], ["O", 0.639, 0.3908, 0.9228], ["Si", 0.3087, 0.1769, 0.1362], ["O", 0.2577, 0.8482, 0.5763], ["O", 0.9443, 0.8206, 0.0261], ["O", 0.9898, 0.5629, 0.7625], ["Si", 0.8872, 0.1707, 0.858], ["Si", 0.4859, 0.9952, 0.1619], ["Ti", 0.4474, 0.9168, 0.913], ["O", 0.8756, 0.0451, 0.8998], ["O", 0.9561, 0.1771, 0.7443], ["O", 0.1034, 0.6093, 0.1106], ["Ti", 0.1141, 0.8809, 0.6055], ["O", 0.1471, 0.1296, 0.8238], ["O", 0.4988, 0.9249, 0.05], ["O", 0.4422, 0.7144, 0.6456], ["Si", 0.789, 0.5997, 0.3281], ["O", 0.4045, 0.5386, 0.0431], ["O", 0.121, 0.6165, 0.3482], ["O", 0.696, 0.6702, 0.395], ["Ti", 0.8444, 0.7829, 0.1336], ["O", 0.1879, 0.4398, 0.0071], ["Si", 0.7182, 0.3564, 0.8249], ["O", 0.592, 0.6083, 0.9774], ["O", 0.3145, 0.9775, 0.9174], ["Si", 0.9046, 0.5264, 0.8575], ["O", 0.9357, 0.2472, 0.9538], ["O", 0.619, 0.2769, 0.2872], ["O", 0.8721, 0.84, 0.7942], ["Ti", 0.184, 0.5313, 0.4719], ["Ti", 0.743, 0.8433, 0.7219], ["Si", 0.0811, 0.1392, 0.7082], ["Si", 0.3892, 0.796, 0.2692], ["O", 0.2554, 0.1825, 0.0117], ["O", 0.8141, 0.6181, 0.8867], ["O", 0.5457, 0.0158, 0.8484], ["Ti", 0.4742, 0.5685, 0.1635], ["O", 0.7546, 0.2162, 0.8302], ["Ti", 0.1051, 0.6247, 0.6928], ["Ti", 0.335, 0.3701, 0.3027], ["O", 0.46, 0.5368, 0.8129], ["O", 0.7272, 0.7855, 0.0462], ["O", 0.2443, 0.6351, 0.7546], ["O", 0.3873, 0.3344, 0.6398], ["O", 0.2222, 0.1248, 0.2216], ["O", 0.4702, 0.714, 0.2041], ["O", 0.6484, 0.8812, 0.4208], ["O", 0.4177, 0.3508, 0.9431], ["Ti", 0.9078, 0.9312, 0.3421], ["Si", 0.0765, 0.4922, 0.0541], ["O", 0.4016, 0.4963, 0.2759], ["O", 0.6049, 0.0147, 0.2173], ["O", 0.2324, 0.3438, 0.8138], ["O", 0.0448, 0.8454, 0.4814], ["O", 0.898, 0.5993, 0.4044], ["O", 0.0084, 0.7724, 0.2722], ["O", 0.0237, 0.4043, 0.1394], ["Si", 0.5474, 0.242, 0.3925], ["Ti", 0.0831, 0.0791, 0.193], ["O", 0.0792, 0.0228, 0.6446], ["O", 0.6488, 0.7843, 0.8173], ["O", 0.0351, 0.996, 0.3036], ["O", 0.2619, 0.7668, 0.2372], ["O", 0.8167, 0.6537, 0.2098], ["O", 0.1755, 0.4701, 0.6162], ["O", 0.7494, 0.4745, 0.3169], ["Ti", 0.2391, 0.3432, 0.6693], ["O", 0.07, 0.6267, 0.5397], ["O", 0.7154, 0.9904, 0.7006], ["Ti", 0.1772, 0.0322, 0.9301], ["O", 0.8552, 0.8087, 0.4274], ["Ti", 0.6946, 0.6959, 0.9324], ["O", 0.4161, 0.7783, 0.8688], ["O", 0.5755, 0.1147, 0.4203], ["O", 0.0973, 0.0191, 0.0593], ["O", 0.6484, 0.3724, 0.7134], ["O", 0.8299, 0.9023, 0.2195], ["Ti", 0.6633, 0.0138, 0.3551], ["Ti", 0.1304, 0.6986, 0.2256], ["Ti", 0.276, 0.3313, 0.9556], ["Ti", 0.688, 0.3868, 0.2161], ["O", 0.0881, 0.9263, 0.8677], ["Si", 0.7271, 0.7815, 0.4606], ["O", 0.076, 0.7698, 0.6973], ["O", 0.145, 0.2307, 0.6357], ["O", 0.58, 0.315, 0.4989], ["O", 0.8099, 0.037, 0.3819], ["O", 0.8367, 0.416, 0.8215], ["O", 0.5914, 0.4736, 0.149], ["Ti", 1.0, 0.7053, 0.4213], ["O", 0.4124, 0.7873, 0.4001], ["Ti", 0.3562, 0.7474, 0.5295], ["O", 0.4239, 0.1113, 0.138], ["O", 0.4187, 0.267, 0.3696]]}, "structure_after_r2scan": {"lattice_angstrom": [[11.794, 0.316, -0.053], [0.316, 12.151, -0.084], [-0.053, -0.084, 12.382]], "sites_fractional": [["O", 0.9641, 0.5196, 0.9681], ["O", 0.219, 0.3953, 0.4039], ["O", 0.3077, 0.6071, 0.4909], ["O", 0.7317, 0.7737, 0.6154], ["O", 0.4056, 0.9177, 0.2291], ["O", 0.5664, 0.1727, 0.6755], ["Ti", 0.9364, 0.3003, 0.0932], ["Ti", 0.96, 0.9184, 0.932], ["Ti", 0.3891, 0.669, 0.7721], ["O", 0.3088, 0.2972, 0.1717], ["Ti", 0.5048, 0.4879, 0.9509], ["O", 0.7923, 0.3449, 0.1167], ["O", 0.9729, 0.1888, 0.1812], ["Ti", 0.5441, 0.3101, 0.6226], ["Ti", 0.6472, 0.1027, 0.7781], ["O", 0.6394, 0.403, 0.9176], ["Si", 0.3074, 0.1706, 0.1282], ["O", 0.255, 0.8379, 0.582], ["O", 0.9483, 0.84, 0.056], ["O", 0.9889, 0.5699, 0.7662], ["Si", 0.893, 0.1781, 0.8587], ["Si", 0.4928, 0.9845, 0.1578], ["Ti", 0.4703, 0.9143, 0.9079], ["O", 0.8792, 0.0558, 0.9032], ["O", 0.9599, 0.1818, 0.7451], ["O", 0.1053, 0.6098, 0.1082], ["Ti", 0.106, 0.879, 0.594], ["O", 0.1627, 0.1166, 0.8071], ["O", 0.5154, 0.9139, 0.0457], ["O", 0.4515, 0.7064, 0.6429], ["Si", 0.771, 0.5995, 0.3341], ["O", 0.3854, 0.5586, 0.0467], ["O", 0.1256, 0.6083, 0.3448], ["O", 0.6901, 0.665, 0.4236], ["Ti", 0.8429, 0.7906, 0.1576], ["O", 0.1804, 0.4403, 0.9867], ["Si", 0.7177, 0.3667, 0.8185], ["O", 0.5844, 0.6213, 0.9868], ["O", 0.3293, 0.9771, 0.9247], ["Si", 0.8968, 0.5376, 0.8548], ["O", 0.9464, 0.2556, 0.9509], ["O", 0.6283, 0.2709, 0.2754], ["O", 0.8726, 0.8447, 0.8308], ["Ti", 0.1887, 0.5266, 0.4727], ["Ti", 0.7478, 0.8471, 0.7469], ["Si", 0.0847, 0.1377, 0.6995], ["Si", 0.389, 0.7955, 0.2726], ["O", 0.2549, 0.1837, 0.0047], ["O", 0.797, 0.6322, 0.8726], ["O", 0.5472, 0.0367, 0.8539], ["Ti", 0.4562, 0.5638, 0.1686], ["O", 0.7569, 0.2272, 0.8291], ["Ti", 0.0991, 0.6294, 0.6892], ["Ti", 0.3318, 0.3586, 0.306], ["O", 0.4562, 0.5412, 0.8217], ["O", 0.7313, 0.7912, 0.0586], ["O", 0.2377, 0.6466, 0.7496], ["O", 0.3905, 0.3365, 0.6187], ["O", 0.219, 0.1089, 0.2026], ["O", 0.4762, 0.7045, 0.2183], ["O", 0.6518, 0.8807, 0.4375], ["O", 0.4171, 0.3587, 0.9552], ["Ti", 0.9308, 0.9196, 0.3619], ["Si", 0.0723, 0.4965, 0.0477], ["O", 0.3869, 0.4882, 0.277], ["O", 0.6101, 0.9993, 0.2206], ["O", 0.2459, 0.3337, 0.7992], ["O", 0.0491, 0.8493, 0.4607], ["O", 0.8954, 0.5787, 0.3927], ["O", 0.993, 0.7618, 0.2708], ["O", 0.0298, 0.4079, 0.1336], ["Si", 0.5656, 0.2347, 0.3841], ["Ti", 0.0749, 0.0724, 0.1764], ["O", 0.0737, 0.0231, 0.6327], ["O", 0.6342, 0.818, 0.8421], ["O", 0.0353, 0.9811, 0.2785], ["O", 0.2586, 0.7642, 0.2402], ["O", 0.7935, 0.6642, 0.2243], ["O", 0.1746, 0.4741, 0.6178], ["O", 0.7167, 0.4833, 0.3074], ["Ti", 0.2407, 0.3396, 0.6575], ["O", 0.0653, 0.6246, 0.5345], ["O", 0.7267, 0.9921, 0.7143], ["Ti", 0.1835, 0.0264, 0.92], ["O", 0.8591, 0.7895, 0.4448], ["Ti", 0.6844, 0.7113, 0.9453], ["O", 0.4153, 0.7821, 0.8607], ["O", 0.6034, 0.109, 0.411], ["O", 0.0768, 0.0282, 0.0355], ["O", 0.6466, 0.3801, 0.7071], ["O", 0.8104, 0.8994, 0.2558], ["Ti", 0.6879, 0.9934, 0.3523], ["Ti", 0.1284, 0.6935, 0.2267], ["Ti", 0.2757, 0.3271, 0.943], ["Ti", 0.6776, 0.387, 0.2044], ["O", 0.0992, 0.9133, 0.8692], ["Si", 0.7279, 0.7769, 0.4848], ["O", 0.0531, 0.7751, 0.6803], ["O", 0.1449, 0.228, 0.6268], ["O", 0.5986, 0.3108, 0.4879], ["O", 0.8338, 0.0241, 0.4111], ["O", 0.8374, 0.4254, 0.8155], ["O", 0.568, 0.4584, 0.1257], ["Ti", 0.9888, 0.6879, 0.4175], ["O", 0.4087, 0.7955, 0.4025], ["Ti", 0.3617, 0.7407, 0.5282], ["O", 0.4294, 0.1038, 0.1297], ["O", 0.4295, 0.2576, 0.3664]]}, "run_times": ["r²SCAN and HSE06 on the channel's crystal in our DFT code (8 atoms): 8 s on 16 vCPUs (Intel Xeon).", "melt and quench of the insulator on the channel with PET-MAD, 10 runs (279 atoms): 758 to 2,045 s each on 16 vCPUs (AMD EPYC, Intel Xeon).", "r²SCAN relaxation of the stack in our DFT code, 10 runs (375 atoms): 203 to 342 s each on 16 vCPUs (AMD EPYC, Intel Xeon).", "melt, quench and vibrations of the glass with PET-MAD, on its energy's gradient, 6 runs (108 atoms): 2,874 to 3,163 s each on 4 vCPUs (Intel Xeon).", "r²SCAN relaxation of the glass in our DFT code, 6 runs (108 atoms): 190 to 304 s each on 16 vCPUs (AMD EPYC).", "levels of the glass in our DFT code, once with HSE06 and twice with dielectric-dependent PBE0, 6 runs (108 atoms): 334 to 1,108 s each on 16 vCPUs (AMD EPYC, Intel Xeon)."]}